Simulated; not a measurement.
{"formula": "CaRh2Ge2", "space_group": "I4/mmm", "property": "phonon spectrum", "method": {"name": "harmonic phonons by finite displacements in r²SCAN", "program": "The DFT code for the forces and phonopy 4.13 for the interpolation, with our own scripts for the force constants and sums", "known_error": "In our tests on crystals that r²SCAN makes metals without moments, the entropy at 298 K was typically 2% from the measured one and at worst 13% too low (13 crystals), the highest optical frequency at Γ, without any longitudinal shift, typically 4% and at worst 14% (14), and the zone's boundary wasn't tested."}, "notes": ["The force constants are from frozen waves at 10 distinct wavevectors, on a superlattice that is at least 11 Å across.", "The electrons are smeared by 0.15 eV, which weakens any anomaly that comes from the Fermi surface.", "The sums over the modes are given whether or not the crystal survives to each temperature, and leave out anharmonicity, thermal expansion and the electrons' part.", "The k-points can move a metal's low modes far: in our tests a denser mesh raised one by half in one metal, and made a large imaginary one real in another.", "An instability that the Fermi surface causes between the calculated wavevectors could be missed, as could a weak one to a uniform strain.", "The Debye temperature is that of a Debye spectrum with the same mean frequency, and can lie far from the usual one, which rests on the sound waves.", "The dispersion's lines are in the reciprocal axes of the conventional cell, and run from Γ up to the wave that doubles the primitive cell. A point with * is interpolated, which is least sure for the lowest branches, and can make a real mode imaginary.", "Wavevectors q are in the reciprocal axes of the conventional cell."], "structure": {"cell": {"a": 4.143, "c": 10.41}, "sites": [["Ca", "2a", 0, 0, 0], ["Rh", "4d", 0, 0.5, 0.25], ["Ge", "4e", 0, 0, 0.3733]], "relaxed_in": "r²SCAN", "starting_structure": "a calculated one from the Materials Project"}, "values": {"has_imaginary_modes": false, "highest_frequency_cm-1": 269, "optical_frequencies_at_gamma_cm-1": [147, 147, 156, 158, 158, 164, 233, 244, 244, 251, 266, 266], "frequencies_at_zone_boundary_cm-1": {"q = (0, 0, 1)": [66, 66, 104, 124, 124, 152, 161, 162, 162, 214, 235, 235, 246, 268, 268], "q = (1/2, 0, 1/2)": [83, 108, 109, 118, 147, 160, 162, 162, 184, 221, 232, 238, 248, 248, 254], "q = (1/2, 1/2, 0)": [95, 109, 117, 143, 151, 156, 161, 163, 163, 225, 230, 234, 235, 258, 265]}, "dispersion_cm-1": {"(ζ, 0, 0)": {"ζ = 0": [0, 0, 0, 147, 147, 157, 158, 158, 164, 233, 244, 244, 251, 266, 266], "ζ = 1/4*": [54, 59, 94, 140, 146, 154, 161, 164, 166, 229, 240, 244, 245, 258, 261], "ζ = 1/2": [94, 100, 107, 119, 146, 160, 162, 162, 186, 222, 232, 239, 248, 249, 252], "ζ = 3/4*": [85, 90, 94, 127, 149, 154, 157, 158, 165, 212, 239, 240, 241, 261, 263], "ζ = 1": [66, 66, 104, 124, 124, 152, 161, 162, 162, 214, 235, 235, 246, 268, 268]}, "(ζ, ζ, 0)": {"ζ = 0": [0, 0, 0, 147, 147, 157, 158, 158, 164, 233, 244, 244, 251, 266, 266], "ζ = 1/8*": [38, 39, 73, 141, 152, 154, 160, 161, 163, 230, 243, 244, 247, 260, 266], "ζ = 1/4": [70, 73, 120, 136, 149, 154, 163, 163, 167, 226, 235, 242, 243, 250, 263], "ζ = 3/8*": [92, 93, 130, 131, 153, 153, 165, 167, 168, 225, 231, 231, 237, 260, 261], "ζ = 1/2": [95, 109, 117, 143, 151, 156, 161, 163, 163, 225, 230, 234, 235, 258, 265]}, "(0, 0, ζ)": {"ζ = 0": [0, 0, 0, 147, 147, 157, 158, 158, 164, 233, 244, 244, 251, 266, 266], "ζ = 1/4*": [22, 22, 38, 143, 143, 156, 160, 160, 164, 231, 243, 243, 251, 266, 266], "ζ = 1/2": [43, 43, 71, 136, 136, 155, 162, 162, 164, 226, 240, 240, 250, 267, 267], "ζ = 3/4*": [59, 59, 95, 128, 128, 153, 162, 162, 162, 218, 237, 237, 247, 268, 268], "ζ = 1": [66, 66, 104, 124, 124, 152, 161, 162, 162, 214, 235, 235, 246, 268, 268]}}, "density_of_states": {"bin_width_cm-1": 20, "percent_of_modes": [0, 0, 1, 3, 7, 7, 7, 17, 15, 1, 1, 18, 14, 6]}, "mean_frequency_cm-1": 177, "mean_frequency_by_element_cm-1": {"Ca": 160, "Rh": 170, "Ge": 193}, "debye_temperature_of_the_mean_frequency_K": 340, "widest_gap_cm-1": 26, "branch_groups": [{"branches": 9, "range_cm-1": [0, 186], "kinetic_energy_percent": {"Rh": 43, "Ca": 31, "Ge": 26}}, {"branches": 6, "range_cm-1": [212, 269], "kinetic_energy_percent": {"Ge": 62, "Rh": 36}}], "zero_point_energy_meV_per_atom": 32.9, "vibrational_free_energy_meV_per_atom": {"50 K": 33, "100 K": 30, "200 K": 13, "298 K": -15, "600 K": -143, "1000 K": -371}, "vibrational_entropy_J_per_K_mol_atoms": {"50 K": 2.4, "100 K": 9.5, "200 K": 22.4, "298 K": 31.5, "600 K": 48.3, "1000 K": 60.9}, "isochoric_heat_capacity_J_per_K_mol_atoms": {"50 K": 5.8, "100 K": 15.0, "200 K": 21.6, "298 K": 23.3, "600 K": 24.5, "1000 K": 24.8}, "isochoric_specific_heat_at_298_K_J_per_g_K": 0.298, "mean_on_site_force_constant_N_per_m": {"Ca": 62, "Rh": 201, "Ge": 176}, "rms_displacement_along_one_axis_at_298_K_Å": {"Ca": 0.093, "Rh": 0.069, "Ge": 0.073}, "rms_displacement_along_one_axis_at_0_K_Å": {"Ca": 0.052, "Rh": 0.034, "Ge": 0.038}, "rms_displacement_by_axis_at_298_K_Å": {"Ca": {"c": 0.096, "perpendicular to c": 0.091}, "Rh": {"c": 0.078, "perpendicular to c": 0.064}, "Ge": {"c": 0.076, "perpendicular to c": 0.072}}}, "ground_state": {"method": "r²SCAN", "program": "dft", "energy_above_hull_meV_per_atom": 0, "magnetic_order": "none"}, "notes_on_the_results": {"notes": ["The zone's boundary is listed only where a wave doubles the cell. The softest mode there has 64% of its kinetic energy on Rh and 36% on Ge, and moves the atoms mostly perpendicular to c. Rh moves furthest."]}, "run_times": {"this_property": ["r²SCAN single point (5 atoms, 1,152 k-points): 15 s on 4 vCPUs (AMD EPYC).", "r²SCAN single point, 35 runs: from 15 s (5 atoms, 1,152 k-points) to 2.3 min (20 atoms, 288 k-points) on 16 vCPUs, summing to 32 min.", "phonopy, phonon spectrum and thermal properties from given force constants (5 atoms): 2 s on 4 vCPUs (Intel Xeon).", "phonopy, phonon density of states from given force constants (5 atoms): 2 s on 4 vCPUs (Intel Xeon).", "phonopy, phonon dispersion from given force constants (5 atoms): 1 s on 4 vCPUs (Intel Xeon).", "Together these used 8.4 vCPU-hours."]}}